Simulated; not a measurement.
{"formula": "Ni4BP", "space_group": "C2/c", "property": "band gap", "method": {"name": "HSE06, without phonons or spin–orbit coupling", "program": "dft", "known_error": "In our tests HSE06 closed several narrow gaps, of up to 0.3 eV, and an optical one of 0.75 eV. A zero can also be false where the real crystal has a lower symmetry."}, "caution": "The crystal's structure or ground state is in some doubt; see the notes after the results.", "structure": {"cell": {"a": 6.43, "b": 9.602, "c": 4.173, "beta": 113.86}, "sites": [["Ni", "8f", 0.1188, 0.1741, 0.0777], ["Ni", "8f", 0.2057, 0.4304, 0.3133], ["B", "4e", 0, 0.0001, 0.25], ["P", "4e", 0, 0.6352, 0.25]], "relaxed_in": "r²SCAN", "starting_structure": "a calculated one from the Alexandria database"}, "values": {"band_gap_eV": 0.0}, "ground_state": {"method": "r²SCAN", "program": "dft", "energy_above_hull_meV_per_atom": 72, "band_gap_eV": 0.0, "magnetic_order": "none"}, "notes_on_the_results": {"notes": ["The remaining notes are on the crystal's structure and ground state.", "Another structure of this formula, one from Alexandria in space group P4/mmm, lies 14 meV per atom below the crystal."]}, "run_times": {"this_property": ["HSE06 single point with band energies (12 atoms, 144 k-points, bands at 11 k-points): 47 s on 16 vCPUs (Intel Xeon)."]}}